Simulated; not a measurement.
{"formula": "CrFe3Pd12", "space_group": "P4/mmm", "property": "orbital make-up of the electronic states", "method": {"name": "r²SCAN, with Löwdin's projections of the states", "program": "our DFT code", "known_error": "In our tests on 61 crystals, our DFT code and VASP agreed within 0.05 eV on a centre and 1 point on a share nine times in ten, but another choice of orbitals often changes a share by 10 to 60% of itself, and typically moves a centre by 0.1 eV, or by 0.3 for an early metal's d and 0.7 for a metal's p."}, "notes": ["Our DFT code projects the states on free atoms' orbitals, made orthogonal by Löwdin's method, and our own script averages over energy, so counts and shares are approximate.", "A shell's centre is the mean energy of the middle 80% of its filled states, over all its element's atoms, and its marks are the means around their 10% and 90% points. Its count includes its share of the bonds, so a formally empty shell has one too.", "Energies are from the Fermi level, and states are counted down to −12 eV, or −17 for Cr 3d. A shell may have gaps between its marks, so its centre is a mean and needn't be a level. Weight in a distant band can pull a mark far out, and the centre too.", "Densities of states are of both spins, and are converged to about 5%, except beside narrow peaks and in dips. Those at the Fermi level are averaged over about 0.1 eV, so beside a steep edge they take in its tail.", "The rest of the states lies in shells that aren't named, such as most elements' outer s, or in no orbital, as between the atoms. Most metals' empty p shells aren't projected on, so their neighbours' counts and shares take in part of that weight.", "The remaining notes are on the crystal's structure and ground state.", "r²SCAN puts the magnetic metals Cr, Fe and Co too low in energy beside many of their compounds, so one that has been made can seem unstable, most of all where that element is among its competing phases.", "r²SCAN can give a metal moments that are too large, or that the real one lacks, and can choose the wrong order."], "values": {"filled_shells": {"Cr 3d": {"electrons_per_atom": 4.8, "centre_eV": -1.68, "lower_mark_eV": -4.2, "upper_mark_eV": -0.2}, "Fe 3d": {"electrons_per_atom": 6.3, "centre_eV": -4.05, "lower_mark_eV": -5.5, "upper_mark_eV": -1.3}, "Pd 4d": {"electrons_per_atom": 9.3, "centre_eV": -2.94, "lower_mark_eV": -5.0, "upper_mark_eV": -1.0}}, "states_at_the_fermi_level_per_eV_per_atom": 0.67, "mean_states_per_eV_per_atom_in_ranges_from_the_fermi_level": {"−1.5 to 0 eV": 1.14, "−0.3 to 0 eV": 0.94, "0 to 0.3 eV": 0.56, "0 to 1.5 eV": 0.76}, "shares_at_the_fermi_level_percent": {"Pd 4d": 62, "Fe 3d": 12, "Cr 3d": 11, "the rest": 14}, "states_at_the_fermi_level_per_eV_per_atom_of_its_element": {"Cr 3d": 1.21, "Fe 3d": 0.44, "Pd 4d": 0.55}}, "structure": {"cell": {"a": 3.875, "c": 15.443}, "sites": [["Cr", "1a", 0, 0, 0], ["Fe", "1b", 0, 0, 0.5], ["Fe", "2g", 0, 0, 0.25], ["Pd", "1c", 0.5, 0.5, 0], ["Pd", "1d", 0.5, 0.5, 0.5], ["Pd", "2h", 0.5, 0.5, 0.252], ["Pd", "4i", 0, 0.5, 0.129], ["Pd", "4i", 0, 0.5, 0.3761]], "relaxed_in": "r²SCAN", "starting_structure": "a calculated one from the Alexandria database"}, "ground_state": {"method": "r²SCAN", "program": "our DFT code", "energy_above_hull_meV_per_atom": 11, "magnetic_order": "ferrimagnetic"}, "notes_on_the_results": {"notes": ["Within 1.5 eV of the Fermi level the density of states, per eV and atom and averaged over about 0.1 eV, is highest (1.90) at the lower end of that range. Within 1.5 eV of the Fermi level it is lowest (0.25) at the upper end of that range."]}, "run_times": {"this_property": ["Our DFT code, r²SCAN single point with density of states (16 atoms, 243 k-points, 1,445-point k-mesh for the density of states, spin-polarised): 68 s on 16 vCPUs (AMD EPYC)."]}}